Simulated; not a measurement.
{"formula": "C11H15CuN3O5", "space_group": "P-1", "property": "relaxed structure and formation energy", "method": {"name": "r²SCAN+rVV10", "program": "dft", "known_error": "On molecular and organic crystals with hydrogen in our tests, none with a Hubbard U, it put 14 formation energies 0.1 eV per atom below their measured enthalpies, and made volumes 5% too small, on average. Its competing phases and elements may have used any of our builds. Put on one zero, their energies agreed within 0.13 meV per atom in nine of ten, but about one magnetic run in fifty ended in another state."}, "notes": ["The hull is built from a list of measured and predicted phases of these elements, in the same method. Most of those were relaxed by a learned potential and then loosely by DFT, which in a few left the potential's cell as it was.", "In our tests the cohesive energies of 22 transition metals missed by 0.4 eV per atom on average, and a compound carries its elements' errors in proportion.", "The formation energy leaves out zero-point energy, which matters with so much hydrogen, and in our tests those of compounds rich in N–H bonds lay 0.06 to 0.19 eV per atom below their measured enthalpies.", "The cohesive energy is relative to free atoms, and not to free molecules.", "An organic compound can lie far above the hull and still keep, since its bonds change only over high barriers.", "The groups are judged by their atoms' distances, and leave out bonds to metals.", "A label such as N1 counts that element's sites, in the structure's order.", "The formation energy is relative to N₂ molecules, H₂ molecules, fcc Cu, graphite and O₂ molecules.", "Our list of phases has no other structure of this formula, so none was compared.", "r²SCAN binds monovalent Cu in oxides too weakly against divalent Cu and the metal, by about 0.1 eV for each Cu atom in our test against measurement. So it makes Cu₂O unstable against CuO and Cu, though the real one is stable.", "Without a U, the gap in r²SCAN+rVV10 of a compound with moments on an open d shell can be several times too narrow.", "r²SCAN+rVV10 can choose the wrong magnetic order, or give one to a crystal that really has none."], "caution": "Some of these results are doubtful; see the notes after them.", "structure": {"cell": {"a": 7.34, "b": 8.38, "c": 10.66, "alpha": 91.72, "beta": 99.55, "gamma": 105.69}, "sites": [["N", "2i", 0.1473, 0.0433, 0.3749], ["N", "2i", 0.1818, 0.3025, 0.2979], ["N", "2i", 0.3135, 0.5724, 0.8421], ["H", "2i", 0.0444, 0.1687, 0.05], ["H", "2i", 0.07, 0.8797, 0.0909], ["H", "2i", 0.094, 0.9185, 0.3536], ["H", "2i", 0.1374, 0.095, 0.4597], ["H", "2i", 0.1827, 0.3479, 0.3875], ["H", "2i", 0.1807, 0.3745, 0.2227], ["H", "2i", 0.1696, 0.6996, 0.6156], ["H", "2i", 0.239, 0.9437, 0.7497], ["H", "2i", 0.2785, 0.6593, 0.3087], ["H", "2i", 0.2951, 0.0499, 0.9752], ["H", "2i", 0.315, 0.6259, 0.5245], ["H", "2i", 0.4249, 0.7794, 0.6516], ["H", "2i", 0.4523, 0.4988, 0.7044], ["H", "2i", 0.4584, 0.0906, 0.6075], ["H", "2i", 0.4448, 0.2292, 0.142], ["Cu", "2i", 0.1327, 0.4116, 0.9145], ["C", "2i", 0.1574, 0.3711, 0.6622], ["C", "2i", 0.1533, 0.1382, 0.2753], ["C", "2i", 0.3177, 0.5302, 0.7083], ["C", "2i", 0.3054, 0.6683, 0.6203], ["C", "2i", 0.3443, 0.6539, 0.1205], ["C", "2i", 0.3547, 0.0541, 0.7856], ["C", "2i", 0.376, 0.7208, 0.2479], ["C", "2i", 0.3848, 0.1145, 0.911], ["C", "2i", 0.4463, 0.6946, 0.9064], ["C", "2i", 0.4663, 0.7416, 0.0391], ["C", "2i", 0.4775, 0.1373, 0.7064], ["O", "2i", 0.0243, 0.787, 0.0237], ["O", "2i", 0.0526, 0.3051, 0.7422], ["O", "2i", 0.1346, 0.3104, 0.5514], ["O", "2i", 0.1386, 0.0759, 0.1634], ["O", "2i", 0.2062, 0.5154, 0.0844]], "relaxed_in": "r²SCAN+rVV10", "before_relaxation": {"source": "a measured one from the Crystallography Open Database", "space_group": "P-1", "cell": {"a": 7.636, "b": 8.509, "c": 10.716, "alpha": 93.1, "beta": 97.97, "gamma": 106.37}, "sites": [["N", "2i", 0.1401, 0.0489, 0.3691], ["N", "2i", 0.1759, 0.3027, 0.2981], ["N", "2i", 0.2996, 0.5683, 0.844], ["H", "2i", 0.028, 0.161, 0.037], ["H", "2i", 0.055, 0.874, 0.082], ["H", "2i", 0.112, 0.9391, 0.358], ["H", "2i", 0.138, 0.104, 0.442], ["H", "2i", 0.166, 0.336, 0.3767], ["H", "2i", 0.18, 0.376, 0.241], ["H", "2i", 0.1915, 0.6891, 0.6245], ["H", "2i", 0.2587, 0.982, 0.7496], ["H", "2i", 0.2893, 0.6608, 0.3064], ["H", "2i", 0.3182, 0.0739, 0.9638], ["H", "2i", 0.3223, 0.6233, 0.5437], ["H", "2i", 0.4114, 0.7554, 0.6641], ["H", "2i", 0.4184, 0.4987, 0.7047], ["H", "2i", 0.4625, 0.1139, 0.6169], ["H", "2i", 0.4821, 0.2477, 0.1385], ["Cu", "2i", 0.1183, 0.4103, 0.9153], ["C", "2i", 0.1435, 0.3706, 0.6631], ["C", "2i", 0.1506, 0.142, 0.2732], ["C", "2i", 0.3016, 0.5287, 0.7085], ["C", "2i", 0.3071, 0.6595, 0.6289], ["C", "2i", 0.3345, 0.6502, 0.1215], ["C", "2i", 0.3625, 0.0733, 0.7826], ["C", "2i", 0.3693, 0.7126, 0.2506], ["C", "2i", 0.397, 0.1295, 0.9088], ["C", "2i", 0.4298, 0.6878, 0.9069], ["C", "2i", 0.4528, 0.7318, 0.0418], ["C", "2i", 0.4832, 0.1534, 0.7039], ["O", "2i", 0.0256, 0.7895, 0.0225], ["O", "2i", 0.0464, 0.3044, 0.7444], ["O", "2i", 0.123, 0.3127, 0.5525], ["O", "2i", 0.1422, 0.0824, 0.1617], ["O", "2i", 0.1902, 0.5157, 0.0845]]}}, "values": {"formation_energy_eV_per_atom": -0.402, "energy_above_hull_meV_per_atom": 148, "cohesive_energy_eV_per_atom": 4.76, "band_gap_eV": 1.83, "gap_is_direct": true, "least_direct_gap_eV": 1.83, "density_g_per_cm3": 1.78, "volume_Å3_per_atom": 8.86, "magnetic_order": "ferromagnetic", "kind_of_order_is_decided_in_this_method": false, "net_moment_μB_per_formula_unit": 1.0, "covalent_groups_of_non_metals_per_formula_unit": {"CH4N2O": 1, "C10H9NO3": 1, "H2O": 1}, "dimensions_of_bonding": 0, "is_polar": false, "nearest_neighbours_Å": {"H–O": 0.99, "N–H": 1.01, "H–C": 1.08, "C–O": 1.24, "N–C": 1.29, "C–C": 1.38, "N–Cu": 1.9}, "neighbours": {"N1 and N2": "2 H at 1.01 to 1.02 Å (120 to 122° apart) and 1 C at 1.34 to 1.35 Å", "N3": "2 C at 1.29 and 1.47 Å (120° apart) and 1 Cu at 1.90 Å", "H1 and H2": "1 O at 0.99 to 1.00 Å, facing 1 O at 1.62 to 1.70 Å (O–H···O 161 to 173°)", "H3 and H4": "1 N at 1.01 to 1.02 Å, facing 1 O at 2.03 to 2.04 Å (N–H···O 144 to 161°)", "H5 and H6": "1 N at 1.02 Å, facing 1 O at 1.86 to 1.92 Å (N–H···O 150 to 174°)", "H7, H8, H9, H10, H11, H12, H13, H14 and H15": "1 C at 1.08 to 1.10 Å", "Cu": "1 N at 1.90 Å and 4 O (3 at 1.91 to 1.95 and 1 at 2.72 Å) [CuNO₃ square, angles 85 to 96°]", "C1": "2 O at 1.24 and 1.28 Å (123° apart) and 1 C at 1.52 Å", "C2": "1 O at 1.26 Å and 2 N at 1.34 and 1.35 Å", "C3": "1 H at 1.10 Å, 1 N at 1.47 Å and 2 C at 1.52 Å", "C4": "3 H at 1.09 Å and 1 C at 1.52 Å", "C5": "1 O at 1.32 Å and 2 C at 1.41 and 1.43 Å", "C6, C7, C8 and C11": "1 H at 1.08 to 1.09 Å and 2 C at 1.38 to 1.41 Å (C–C–C 119 to 122°)", "C9": "1 H at 1.09 Å, 1 N at 1.29 Å and 1 C at 1.43 Å (N–C–C 126°)", "C10": "3 C (1 at 1.41 and 2 at 1.43 Å)", "O1": "2 H at 0.99 and 1.00 Å (105° apart) and 1 Cu at 1.95 Å", "O2": "1 C at 1.28 Å and 1 Cu at 1.94 Å (C–O–Cu 115°)", "O3 and O4": "1 C at 1.24 to 1.26 Å", "O5": "1 C at 1.32 Å and 2 Cu at 1.91 and 2.72 Å"}, "shortest_distances_of_other_pairs_Å": {"Cu–C": 2.74, "Cu–Cu": 3.45}, "lowest_mixture_of_other_formulas": [{"formula": "(NH4)2CO3·H2O", "space_group": "Pnma", "share_of_atoms": 0.486, "formation_energy_eV_per_atom": -0.855, "structure_is_from": "OQMD"}, {"formula": "C", "share_of_atoms": 0.286}, {"formula": "NH3·H2O", "space_group": "Pbca", "share_of_atoms": 0.2, "formation_energy_eV_per_atom": -0.675}, {"formula": "Cu", "share_of_atoms": 0.029}], "energy_above_that_mixture_meV_per_atom": 148}, "measured": ["Measured at 193 K: a = 7.636 Å, b = 8.509 Å, c = 10.716 Å, α = 93.10°, β = 97.97° and γ = 106.37° (Warda, Zeitschrift für Kristallographie - New Crystal Structures 214, 77, 1999; COD 8101403). The relaxed volume is 5.8% smaller. In the measured cell, the relaxed fractional coordinates put every atom but H within 0.17 Å of its measured place, and every H within 0.32 Å. A measured place of H is often rough, above all where it was found with X-rays, which hardly see H and put it too near the atom that it is bonded to."], "notes_on_the_results": {"notes": ["DFT reaches this structure both by itself and after a learned potential has taken the relaxation's first steps. No distortion of lower symmetry was looked for, except any that an order of spins or orbitals brings, so the crystal may be unstable against one.", "The lowest orders that were compared lie within 1 meV per magnetic atom of each other, so in this method the crystal would order only below about 10 K, if at all, unless other pairs of spins couple more strongly.", "Its volume ends 6% smaller than in the measured structure from which it began. The calculation leaves out thermal and zero-point expansion.", "Through its 1 N and 4 O, Cu shares an edge with 1 Cu. That count leaves out C.", "The strongest bonds, judged by their lengths, form separate CuC₁₀O₄NH₁₁ and CH₄ON₂ groups, and the shortest contact between those is H–O at 1.62 Å. Between atoms other than H it is O–O at 2.61 Å.", "The magnetic order is undecided, since the lowest states are too close to rank with confidence.", "The band gap is direct, at the zone-boundary point k = (0, 0.5, 0). Both edges of the gap belong to the minority spin. Here k is in the reciprocal axes of the conventional cell."]}, "run_times": {"relaxation_and_ground_state": ["The learned potential PET-MAD, first guess at the structure, which DFT may not use (70 atoms): 43 s on 4 vCPUs (Intel Xeon).", "r²SCAN+rVV10 single point, 24 runs: from 9 s (70 atoms, 12 k-points, light settings) to 38 s (140 atoms, 6 k-points, spin-polarised, light settings) on 16 vCPUs, summing to 7.7 min.", "r²SCAN+rVV10 relaxation, 5 runs (70 atoms, spin-polarised): from 22 s (18 k-points, 2 steps) to 2.5 min (75 k-points, 2 steps) on 16 vCPUs, summing to 5.9 min.", "r²SCAN+rVV10 single point with band energies, 2 runs (70 atoms, 75 k-points, spin-polarised): 72 s (bands at 47 k-points) and 1.9 min (bands at 98 k-points) on 16 vCPUs (AMD EPYC).", "Together these used 4.5 vCPU-hours."]}}